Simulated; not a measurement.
{"formula": "K2AuH", "space_group": "Cmcm", "property": "spin–orbit splittings at the band edges", "method": {"name": "r²SCAN with spin–orbit coupling", "program": "dft", "known_error": "In our tests on 11 semiconductors with no atom heavier than tellurium, r²SCAN's split-off energies were typically 5% under the measured ones (in Carrier and Wei, arXiv:cond-mat/0403409), while its gaps are usually too narrow, and its spin splittings have had only one test against measurement (Sakano et al., arXiv:1205.3005)."}, "notes": ["The bands, and so the gap, were made self-consistent with spin–orbit coupling, with no atom moved.", "The crystal has an inversion, which with time reversal keeps every level twofold, so no band's spins are split.", "Coordinates of k are in the reciprocal axes of the conventional cell."], "caution": "The crystal's structure or ground state is in some doubt; see the notes after the results.", "values": {"r²SCAN_gap_without_the_coupling_eV": 0.59, "r²SCAN_gap_with_the_coupling_eV": 0.63, "valence_top_at": "near k = (0.51, 0.01, 0)", "conduction_bottom_at": "near k = (0.5, 0, 0)", "valence_spin_splitting_meV": 0, "valence_spin_splitting_coefficient_α_eV_Å": 0, "conduction_spin_splitting_meV": 0, "conduction_spin_splitting_coefficient_α_eV_Å": 0}, "structure": {"cell": {"a": 4.325, "b": 23.187, "c": 4.471}, "sites": [["K", "4c", 0, 0.0763, 0.25], ["K", "4c", 0, 0.3094, 0.25], ["Au", "4c", 0, 0.4618, 0.25], ["H", "4c", 0, 0.1931, 0.25]], "relaxed_in": "r²SCAN+rVV10", "starting_structure": "a calculated one from the Alexandria database"}, "ground_state": {"method": "r²SCAN+rVV10", "program": "dft", "energy_above_hull_meV_per_atom": 41, "magnetic_order": "none"}, "notes_on_the_results": {"notes": ["Without the coupling, neither edge is a threefold level that lies clear of the other bands, so no split-off energy is given.", "The remaining notes are on the crystal's structure and ground state.", "At its size, the gap in r²SCAN+rVV10 is typically 20 to 40% too narrow, by our tests, and can be under half the real one."]}, "run_times": {"this_property": ["r²SCAN single point, 2 runs (8 atoms): 7 s (48 k-points) and 13 s (243 k-points) on 4 vCPUs (Intel Xeon).", "r²SCAN single point with band energies (8 atoms, 100 k-points, bands at 125 k-points): 13 s on 16 vCPUs (Intel Xeon).", "r²SCAN single point with band energies (8 atoms, 100 k-points, bands at 10 k-points): 10 s on 4 vCPUs (Intel Xeon).", "r²SCAN+SOC single point with band energies (8 atoms, 80 k-points, with a search for the band edges over many further k-points): 15 s on 16 vCPUs (Intel Xeon).", "Together these used 9.5 vCPU-minutes."]}}